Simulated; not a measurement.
{"formula": "Y2PdSe", "space_group": "Cmcm", "property": "optical response and colour of a metal", "method": {"name": "r²SCAN", "program": "dft", "known_error": "In our tests on 21 metals, its reflectance near 633 nm missed the measured one by 4 percentage points in the median, but by 19 to 28 in copper, TiN and AuAl₂, and in an earlier test by 38 in VN."}, "notes": ["The spectrum is that of independent particles, without local fields or spin–orbit coupling. The free electrons' damping isn't calculated, but taken as 0.1 eV. The transitions between bands are smeared by 0.1 eV, and their lifetimes, which would smooth peaks and dips, are left out.", "A reflectance is a flat surface's at normal incidence, and the colour is that of its mirror reflection in daylight. They and ε are means over polarisations. The film is free-standing and has that mean ε, and the sunlight is AM1.5G. The sphere is far smaller than the wavelength, and a value for a range is a mean over photon energy.", "The lowest plasmon is taken as the first energy at which ε₁ rises through zero with an ε₂ under 2, or under 5 if that zero is sharp. The strongest peak of energy loss can lie far higher. Over 8 eV ε₁ often grazes zero, so the plasmon can be many eV wide, and another zero could have counted. Its energy hasn't been tested against measurement."], "structure": {"cell": {"a": 3.878, "b": 22.729, "c": 4.244}, "sites": [["Y", "4c", 0, 0.0636, 0.25], ["Y", "4c", 0, 0.3204, 0.25], ["Pd", "4c", 0, 0.4558, 0.25], ["Se", "4c", 0, 0.1926, 0.25]], "relaxed_in": "r²SCAN", "starting_structure": "a calculated one from the Alexandria database"}, "values": {"unscreened_plasma_energy_of_free_electrons_eV": 3.04, "least_unscreened_plasma_energy_over_polarisations_eV": 1.79, "polarisation_of_plasmon_and_onset": "along a", "lowest_plasmon_eV": 12.79, "interband_onset_eV": null, "reflectance_percent": {"450 nm": 29, "550 nm": 41, "633 nm": 42, "650 nm": 43}, "permittivity_at_633_nm": {"ε1": 0.32, "ε2": 9.4}, "interband_ε2": {"0.5 eV": 63, "0.75 eV": 33, "1 eV": 17, "1.25 eV": 12, "1.5 eV": 11, "2 eV": 9.4, "3 eV": 7.2, "5 eV": 7.2}, "colour_CIELAB": {"L*": 70, "a*": -1, "b*": 14, "C*": 14}, "sunlight_absorbed_by_an_opaque_piece_percent": 51, "daylight_through_a_10_nm_film_percent": 45, "width_of_hyperbolic_range_eV": 0.0, "absorption_of_a_small_sphere_in_water_um2_per_um3": {"400 to 700 nm": 24, "700 to 1350 nm": 11}, "mean_interband_ε2_from_800_to_2500_nm": 23}, "ground_state": {"method": "r²SCAN", "program": "dft", "energy_above_hull_meV_per_atom": 15, "magnetic_order": "none"}, "notes_on_the_results": {"notes": ["The free electrons' plasma energy is 3.04 eV (3.6 along a, 1.8 along b and 3.4 along c). The plasmon is given for light polarised along a, where the crystal conducts best. That polarisation's ε₁ first rises through zero at 2.46 eV, but with an ε₂ of 4.8 that is too damped to count as a plasmon. With such a loss a zero counts only if its width is under a fifth of its energy, and this one's width is 0.63 eV. The lowest zero that is sharp, or has little loss, is the plasmon at 12.79 eV.", "Up to 8 eV, the mean ε₂ of the transitions between bands has a local peak of 8.2 at 4.3 eV. For light polarised along a, the ε₂ of the transitions between bands is already over 1 at 0.3 eV, the lowest energy that is looked at, so no onset is given. A clear window, in which it stays under 1 just above the plasmon, is looked for only where the plasmon lies under 5 eV.", "At 633 nm, by axis, ε is −1.6 + 8.4i along a, 4.4 + 9.1i along b and −1.9 + 11i along c. Depending on the polarisation, it reflects 44% along a, 35% along b and 47% along c, a contrast of 13 points by the unrounded values.", "Between 0.5 and 5 eV, a small sphere of it in water absorbs with its most prominent peak at 3.50 eV, where its cross-section for each volume is 32 μm² per μm³ and ε is 0.73 + 5.6i for the polarisation that absorbs most. By 5 eV that cross-section has risen further, to 52. The sphere's plasmon needs ε₁ near −3.5 and a small ε₂.", "From 6.91 eV to 8 eV, the highest that is looked at, ε₁ is negative for one polarisation and positive for another, and that is the widest of several such stretches. But to count as hyperbolic it has to be larger in size than ε₂ in both, and no such range is 0.05 eV wide. Within that stretch it comes nearest at 7.44 eV, where ε is −1.3 + 5.4i along a, 1.4 + 5.4i along b and −1.0 + 6.8i along c."]}, "run_times": {"this_property": ["r²SCAN single point with independent-particle optics (8 atoms, 400 k-points, 83 empty bands): 34 min on 4 vCPUs (AMD EPYC)."]}}